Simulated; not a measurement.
{"formula": "CaLa2Ag3", "space_group": "P4/mmm", "property": "plasma frequency and Fermi velocity", "method": {"name": "r²SCAN", "program": "The DFT code and BoltzTraP2 26.3.1", "known_error": "In our tests on 28 metals, its plasma frequencies missed the measured ones by 13% in the median and were mostly too high, most of all in the magnets Fe and FeSn, at 1.7 and 2.6 times the measured."}, "notes": ["BoltzTraP2 interpolated the bands from 315 irreducible k-points. The sums over the Fermi surface are at 300 K, without spin–orbit coupling. The plasma frequency is Drude's, unscreened. All electrons are taken to have one mean free path λ, which isn't calculated. Correlations that make electrons heavier are left out."], "values": {"plasma_frequency_eV": 4.37, "rms_fermi_velocity_1e5_m_per_s": 5.05, "resistivity_times_mean_free_path_1e-16_ohm_m2": 13.7, "lowest_plasma_frequency_eV": 3.71, "highest_plasma_frequency_eV": 4.66, "resistivity_times_mean_free_path_along_best_axis_1e-16_ohm_m2": 12.2, "resistivity_times_mean_free_path_along_worst_axis_1e-16_ohm_m2": 18.1}, "structure": {"cell": {"a": 3.749, "c": 11.471}, "sites": [["Ca", "1a", 0, 0, 0], ["La", "2g", 0, 0, 0.3279], ["Ag", "1d", 0.5, 0.5, 0.5], ["Ag", "2h", 0.5, 0.5, 0.1619]], "relaxed_in": "r²SCAN", "starting_structure": "a calculated one from the Alexandria database"}, "ground_state": {"method": "r²SCAN", "program": "dft", "energy_above_hull_meV_per_atom": 23, "magnetic_order": "none"}, "notes_on_the_results": {"notes": ["The plasma frequency is 4.66 eV in the ab plane and 3.71 along c, with a root mean square of 4.37. On their own k-mesh, these sums have 0.77 states per eV and atom at the Fermi level.", "The resistivity times λ is 12.2 × 10⁻¹⁶ Ω m² in the ab plane and 18.1 along c, with a harmonic mean of 13.7."]}, "run_times": {"this_property": ["r²SCAN single point with band energies, 2 runs (6 atoms, 288 k-points): 17 s (bands at 60 k-points) and 26 s (bands at 140 k-points) on 4 vCPUs (AMD EPYC).", "r²SCAN single point with band energies, 3 runs (6 atoms, 288 k-points): from 11 s (bands at 315 k-points) to 15 s (bands at 320 k-points) on 16 vCPUs (AMD EPYC), summing to 41 s.", "BoltzTraP2, band interpolation and Boltzmann transport, 3 runs (6 atoms, 5 bands): from 4 s (60 irreducible k-points) to 5 s (140 irreducible k-points) on 4 vCPUs (AMD EPYC), summing to 13 s.", "Together these used 15 vCPU-minutes."]}}